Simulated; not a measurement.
{"formula": "Sr3ZnPdO6", "space_group": "R-3c", "property": "point defect", "of": {"defect": "Zn on Sr's site"}, "method": {"name": "r²SCAN supercell at one k-point, searched from several starting structures in PBEsol, corrected for its size, and set against HSE06's band edges", "program": "VASP 6.6.1, with our DFT code for the band edges and the permittivity, and pydefect 0.10.1 for the correction"}, "notes": ["Charges from +2 to −4 were calculated, in a supercell of 66 atoms whose images lie 9.6 Å apart. There, at one mean-value k-point, away from Γ, VASP relaxed 31 defect structures with PBEsol, and then, with r²SCAN, the best at each charge that the defect held. A relaxation stops, often at its first step in the second functional, once it is predicted to gain under 4 meV more in the first or 8 meV in the second, and that gain is counted. One that runs out of steps may have up to 50 meV left. The size correction (after Kumagai and Oba) uses a static permittivity of 13.1 to 14.1 by axis.", "Each charge's spin was chosen at a k-point that splits degenerate levels, and in PBEsol unless another came close there, so a higher one may be the true one. An electron that might trap itself beside it wasn't sought. Only the nearest neighbours are listed, so longer bonds may be left out.", "The remaining notes are on the crystal's structure and ground state.", "The gap of an oxide of Zn, Cd, In or tetravalent Sn in r²SCAN is often half the real one."], "caution": "Some of these results are doubtful; see the notes after them.", "values": {"stable_charges": null, "transition_levels": null, "formation_energy_with_fermi_level_at_valence_band_top_eV": null, "formation_energy_with_fermi_level_in_mid_gap_eV": null}, "structure": {"cell": {"a": 9.607, "c": 11.12}, "sites": [["Sr", "18e", 0.3658, 0, 0.25], ["Zn", "6a", 0, 0, 0.25], ["Pd", "6b", 0, 0, 0], ["O", "36f", 0.0211, 0.1731, 0.3871]], "relaxed_in": "r²SCAN", "starting_structure": "a guess, made by putting other elements into another crystal's structure, and relaxing or resizing it with learned potentials"}, "ground_state": {"method": "r²SCAN", "program": "our DFT code", "energy_above_hull_meV_per_atom": 0, "magnetic_order": "none"}, "notes_on_the_results": {"notes": ["The band edges are HSE06's, by our DFT code, 3.8 eV apart. Aligned by the mean electrostatic potential, HSE06's valence-band top lies 0.95 eV below r²SCAN's, and its conduction-band bottom 0.44 eV above r²SCAN's, whose gap is 2.43 eV with the supercell's settings. Unless it is said below, a deep level stays put while those edges move, so its depth changes by that edge's shift.", "The defect's levels aren't settled, since not every starting structure settled in the search for a distortion that traps a hole there.", "What follows is what came out all the same, and none of it is settled. As the Fermi level rises through the gap, the defect's charge goes from 0 to −1, then −2, then −3, then −4. (0/−1) lies 2.51 eV above the valence-band top and 1.32 eV below the conduction-band bottom. (−1/−2) lies 2.88 eV above the valence-band top and 0.95 eV below the conduction-band bottom. (−2/−3) lies 3.15 eV above the valence-band top and 0.68 eV below the conduction-band bottom. (−3/−4) lies 3.46 eV above the valence-band top and 0.37 eV below the conduction-band bottom.", "At a charge of 0, it has 4 O at 1.93 to 2.38 Å, where Sr had 8 O at 2.48 to 2.71 Å (of which 4 O are now 2.96 to 3.38 Å away), and lies 0.7 Å off the site. At a charge of −1, with one unpaired electron and 78% of the atoms' spin on one Pd and one O, it has 4 O at 1.98 to 2.10 Å, where Sr had 8 O at 2.48 to 2.71 Å (of which 4 O are now 3.09 to 3.34 Å away), and lies 0.5 Å off the site. At a charge of −2, with two unpaired electrons and 67% of the atoms' spin on two Pd and one O, it has 4 O at 1.96 to 2.11 Å, where Sr had 8 O at 2.48 to 2.71 Å (of which 4 O are now 3.10 to 3.36 Å away), and lies 0.5 Å off the site. At a charge of −3, with one unpaired electron and 55% of the atoms' spin on one Pd, it has 4 O at 1.89 to 2.15 Å, where Sr had 8 O at 2.48 to 2.71 Å (of which 4 O are now 2.98 to 3.31 Å away), and lies 0.5 Å off the site. At a charge of −4, it has 5 O at 1.81 to 2.80 Å, where Sr had 8 O at 2.48 to 2.71 Å (of which 3 O are now 3.12 to 3.21 Å away), and lies 0.4 Å off the site, and one O atom has moved 1.3 Å towards the defect's site.", "At a charge of +2 it can rearrange, but the best such structure that was found misses being stable by 0.09 eV where it comes nearest: it has 4 O at 1.93 to 2.24 Å, where Sr had 8 O at 2.48 to 2.71 Å (of which 4 O are now 3.17 to 3.39 Å away), and lies 0.8 Å off the site, and one O atom has moved 1.0 Å off its site, and two O have formed a bond of 1.53 Å.", "Formation energy, not settled: 1.80 eV with the Fermi level in mid-gap (1.80 eV at the valence-band top and −1.51 eV at the conduction-band bottom), under the conditions of growth that favour the defect most, with chemical potentials, counted from the elements at 0 K, of −2.17 eV for Zn and −5.04 eV for Sr, in equilibrium with O₂ gas at 1000 K and 1 bar, solid ZnO from the Materials Project and solid SrPd₃O₄ from the Materials Project. Under the conditions that favour it least, it costs 0.25 eV more. Where the energy is below zero, the defect would form until it had moved the Fermi level.", "At a charge of −1 the defect can capture a hole from the valence-band top, which frees 2.51 eV. Its luminescence isn't settled, since its levels aren't, so these numbers are only for information. The atoms then move, by 12.2 amu^½ Å in mass-weighted distance, and give 0.89 eV to phonons, so the emission peaks at 1.62 eV. Of that relaxation, 0.17 eV is the correction for the cell's size, mostly for the ions' polarisation beyond it. The motion and its forces are only those within the cell. By the forces that set off that motion, the phonons' mean energy is 48 meV, and so the Huang–Rhys factor is 18. That makes the band 0.49 eV wide at half its height in the cold, and 0.57 eV at 300 K. The two states' parabolas cross 0.74 eV up, which is the classical barrier to capture without light. Any error in HSE06's gap passes into these energies.", "At a charge of −2 at least one starting structure didn't settle, or rearranged the whole cell, and is left out. The spin isn't settled, since with three unpaired electrons the charge of −3 lies only about 0.01 eV higher than with one. Not every starting structure settled in the search for a distortion that traps a hole at a charge of 0, so a lower state at a charge of +1 may have been missed.", "These further numbers aren't settled. At a charge of +1 the search for a trapped hole found one that is bound by 0.60 eV, but without the hole that structure relaxes in PBEsol to 0.17 eV below the counted one at 0. The distortion that traps the hole costs 0.38 eV, so that its light would peak at 2.84 eV."], "on_the_method": {"known_error": "This sort of defect wasn't checked systematically, but donors' levels deeper than 0.1 eV were 0.4 eV from measured ones on average, and anion vacancies' 0.6 eV; formation energies were 0.5 eV off for Schottky and Frenkel pairs, nearly all in halides, and a like calculation of neutral oxygen vacancies was 0.8 eV off."}}, "run_times": {"this_property": ["Our DFT code, r²SCAN single point (22 atoms, 32 k-points): 18 s on 4 vCPUs (Intel Xeon).", "Our DFT code, HSE06 single point with band energies (22 atoms, 32 k-points, bands at 1 k-point): 82 s on 16 vCPUs (Intel Xeon).", "Our DFT code, r²SCAN single point with band energies (22 atoms, 80 k-points, bands at 4 k-points): 24 s on 4 vCPUs (Intel Xeon).", "Our DFT code, r²SCAN DFPT Γ-point phonons, permittivity and Born charges with their ground state (22 atoms, 54 k-points, further k-points of its own for the field's response): 45 s on 16 vCPUs (AMD EPYC).", "pydefect, finite-size charge corrections, 45 runs: 2 to 6 s each on 4 vCPUs, summing to 2.4 min.", "Its runs, timed or not, include those on the perfect crystal, and any on an element, but not those behind its hull of competing phases."]}}